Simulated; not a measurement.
{"formula": "FeF3", "space_group": "P6/mmm", "property": "effective masses", "method": {"name": "r²SCAN+U without spin–orbit coupling or phonons, as the bare bands' conductivity masses, averaged over each edge's carriers at 300 K", "program": "The DFT code and BoltzTraP2 26.3.1"}, "notes": ["A carrier's mass is the harmonic mean over directions.", "The distance to the next band is the least at one k-point, among the states within 0.1 eV of the edge.", "The masses are averaged over magnetic domains.", "The moments are held in their order, which a real crystal may have lost at 300 K. Another order, even of nearly the same energy, can halve or double a heavy mass.", "Values are capped at 50 mₑ. A heavier mass is only rough, and the interpolation's noise can make it far too light.", "These masses can depend strongly on the U, and with the same U two codes differed by a quarter in one of our tests. Real carriers in such a crystal may hop as small polarons, which are left out.", "The remaining notes are on the crystal's structure and ground state.", "In our tests on five chlorides and bromides, the gap in r²SCAN with a U was up to 1.5 eV too narrow. We have tested no fluoride, whose gap may be several eV too narrow.", "r²SCAN+U can choose the wrong magnetic order, or give one to a crystal that really has none."], "caution": "Some of these results are doubtful; see the notes after them.", "values": {"electron_mass_mₑ": "over 50", "electron_masses_by_direction_mₑ": {"in the ab plane": "over 50", "along c": "over 50"}, "electron_density_of_states_mass_mₑ": 36, "effective_density_of_conduction_states_at_300_K_per_cm3": 5.4e+21, "distance_to_the_next_conduction_band_of_its_spin_eV": 0.0, "hole_mass_mₑ": 4.8, "hole_masses_by_direction_mₑ": {"in the ab plane": 4.2, "along c": 6.5}, "hole_density_of_states_mass_mₑ": 7.6, "effective_density_of_valence_states_at_300_K_per_cm3": 5.2e+20, "distance_to_the_next_valence_band_of_its_spin_eV": 0.08}, "structure": {"cell": {"a": 7.472, "c": 3.858}, "sites": [["Fe", "3f", 0.5, 0, 0], ["F", "3g", 0.5, 0, 0.5], ["F", "6l", 0.2117, 0.4234, 0]], "relaxed_in": "r²SCAN+U (U = 2.5 eV on Fe)", "starting_structure": "a calculated one from the Open Quantum Materials Database"}, "ground_state": {"method": "r²SCAN+U", "program": "dft", "energy_above_hull_meV_per_atom": 19, "magnetic_order": "antiferromagnetic"}, "notes_on_the_results": {"notes": ["Electrons: 79 mₑ in the ab plane and 210 along c, with a harmonic mean of 99. Their density-of-states mass, with all bands and valleys, is 35.7 mₑ. At the edge's own wavevector, the next band of its spin lies 0.03 eV higher. Among the states within 0.1 eV of the edge, that vertical distance falls to zero.", "The magnetic cell is twice as large as the crystal's primitive cell. That folds the bands, so the next band can be the same one, brought from another wavevector.", "The remaining notes are on the crystal's structure and ground state.", "The crystal lies 19 meV per atom above another structure of this formula, a measured one (COD 1000476) in space group R-3c.", "A non-collinear magnetic order, of which none was calculated, is likely to be lower."], "on_the_method": {"known_error": "We have no test on magnets or on bands as narrow as its electrons' and holes', whose masses depend strongly on the functional and the U, and whose real carriers often hop as small polarons."}}, "run_times": {"this_property": ["r²SCAN+U single point with band energies, 6 runs (24 atoms, 5×5×5 k-mesh, spin-polarised): from 30 s (bands at 2 k-points) to 3.3 min (bands at 320 k-points) on 16 vCPUs (Intel Xeon), summing to 11 min.", "BoltzTraP2, band interpolation and Boltzmann transport (24 atoms, 26 bands, 246 irreducible k-points): 9 s on 4 vCPUs (Intel Xeon).", "Together these used 2.8 vCPU-hours."]}}